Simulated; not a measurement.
{"formula": "Co3Si", "space_group": "Pmmn", "property": "magnetocrystalline anisotropy and orbital moments", "method": {"name": "r²SCAN with spin–orbit coupling, in the projected form, by second variation, summed by tetrahedra, without the spins' canting", "program": "dft", "known_error": "On 20 ferromagnetic metals in our tests, given their measured structures and orders, it had the measured easy direction for 16 and the anisotropy constant within a factor of two for 10, but another order can reverse its sign. r²SCAN has no unique form for spins that can tilt. On 60 random magnets with small cells, in the DFT code but with smearing, older PAW data and coarser k-meshes, the spin–orbit part in its multicollinear form, which we trust less, differed from the projected form's by a median of 21%, and had the other sign for 6."}, "notes": ["The anisotropy field is 2K/M, the magnetic hardness is √(K/μ₀M²), and the bound on the energy product is for a coercivity as large as that field.", "The anisotropy is for 0 K, and includes the dipolar energy. We haven't tested the orbital moments against measurements.", "An element's sites are numbered as they come in the structure.", "The remaining notes are on the crystal's structure and ground state.", "r²SCAN puts the magnetic metals Cr, Fe and Co too low in energy beside many of their compounds, so one that has been made can seem unstable, most of all where that element is among its competing phases.", "r²SCAN can give a metal moments that are too large, or that the real one lacks, and can choose the wrong order."], "structure": {"origin_choice": 2, "cell": {"a": 4.011, "b": 4.878, "c": 4.319}, "sites": [["Co", "2a", 0.25, 0.25, 0.1513], ["Co", "4e", 0.25, 0.0022, 0.6569], ["Si", "2b", 0.25, 0.75, 0.1627]], "relaxed_in": "r²SCAN", "starting_structure": "a calculated one from the Alexandria database"}, "values": {"anisotropy_constant_MJ_per_m3": 1.53, "anisotropy_energy_meV_per_magnetic_atom": 0.13, "easy_axis": "b", "hard_axis": "a", "direction_is_clear_of_the_k_point_error": true, "anisotropy_field_T": 3.4, "magnetic_hardness_parameter": 1.24, "bound_on_the_energy_product_kJ_per_m3": 251, "spin_magnetisation_T": 1.12, "orbital_moments_μB": {"spins along b": {"Co1": 0.061, "Co2": 0.068}, "spins along c": {"Co1": 0.055, "Co2": 0.066}}}, "ground_state": {"method": "r²SCAN", "program": "dft", "energy_above_hull_meV_per_atom": 81, "magnetic_order": "ferromagnetic"}, "notes_on_the_results": {"notes": ["Spin–orbit coupling is added to the collinear state by second variation. In r²SCAN the spin moments within atomic spheres are Co1 1.33, Co2 1.53, Si −0.07 μB.", "The easiest direction is b. Spins along c cost 0.135 meV per magnetic atom more, and along a, the hardest, 0.145. The barrier between the first two is K = 1.53 MJ/m³, to within about 0.22 from the k-points and how they are summed.", "In meV per magnetic atom, the energy along c less that along b is made of +0.095 from spin–orbit coupling in second variation with smearing, +0.038 from removing the smearing and +0.002 from the dipolar fields between the atoms (without a sample's shape). Half the change in each element's spin–orbit energy is Co +0.092, Si +0.001. That splits what two elements cause together equally between them, and would add up to the first part if second order were exact.", "Orbital moments are means over a site's atoms, projected on orthogonalised (Löwdin) atomic orbitals, in second variation, and positive where parallel to the atom's spin.", "The dipolar part is summed over the spin density of the run without spin–orbit coupling. It leaves out each atom's field on itself, taking an atom to be all the points that lie nearest to it.", "In its projected form, r²SCAN sees the spin density only along the direction that is being tested, so a tilt of the spins away from that direction has no exchange field. Symmetry lets the spins cant when they lie along some of these directions. The projected form leaves out the energy of that canting, which can exceed the whole anisotropy, and reverse its sign.", "The finest k-mesh has 13,500 points. The directions' energies are summed on it by tetrahedra, which have no smearing but converge more slowly with the k-mesh. The density, the spin and orbital moments and the elements' shares have a Gaussian smearing of 0.1 eV. The PAW data and the cutoff, of 561 eV, are the defaults of the DFT code.", "The remaining notes are on the crystal's structure and ground state.", "Another structure of this formula, one built by analogy with a form of Fe₃Si, in space group Fm-3m, lies 81 meV per atom below the crystal."]}, "run_times": {"this_property": ["r²SCAN single point (8 atoms, 500 k-points, spin-polarised): 30 s on 4 vCPUs (Intel Xeon).", "NumPy and SciPy, dipolar sum over the spin density: 4 s on 4 vCPUs (Intel Xeon).", "r²SCAN single point with force-theorem magnetic anisotropy, continued from the converged state, 2 runs (8 atoms, 500 k-points, spin-polarised): 4.1 min (4,000-point k-mesh for the non-self-consistent bands) and 8.6 min (13,500-point k-mesh for the non-self-consistent bands) on 4 vCPUs (Intel Xeon).", "Together these used 53 vCPU-minutes."]}}